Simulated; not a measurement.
{"formula": "K3Sc3HfS8", "space_group": "R-3m", "property": "spin–orbit splittings at the band edges", "method": {"name": "r²SCAN with spin–orbit coupling", "program": "dft", "known_error": "In our tests on 11 semiconductors with no atom heavier than tellurium, r²SCAN's split-off energies were typically 5% under the measured ones (in Carrier and Wei, arXiv:cond-mat/0403409), while its gaps are usually too narrow, and its spin splittings have had only one test against measurement (Sakano et al., arXiv:1205.3005)."}, "notes": ["The bands, and so the gap, were made self-consistent with spin–orbit coupling, with no atom moved.", "The crystal has an inversion, which with time reversal keeps every level twofold, so no band's spins are split.", "The remaining notes are on the crystal's structure and ground state.", "The gap in r²SCAN is typically 20 to 30% too narrow, by our tests."], "structure": {"cell": {"a": 7.529, "c": 22.228}, "sites": [["K", "9d", 0.5, 0, 0.5], ["Sc", "9e", 0.5, 0, 0], ["Hf", "3a", 0, 0, 0], ["S", "6c", 0, 0, 0.2698], ["S", "18h", 0.1644, 0.8356, 0.0634]], "relaxed_in": "r²SCAN", "starting_structure": "a calculated one from the Alexandria database"}, "values": {"r²SCAN_gap_without_the_coupling_eV": 1.92, "r²SCAN_gap_with_the_coupling_eV": 1.88, "valence_top_at": "Γ", "conduction_bottom_at": "Γ", "valence_spin_splitting_meV": 0, "valence_spin_splitting_coefficient_α_eV_Å": 0, "conduction_spin_splitting_meV": 0, "conduction_spin_splitting_coefficient_α_eV_Å": 0}, "ground_state": {"method": "r²SCAN", "program": "dft", "energy_above_hull_meV_per_atom": 1, "magnetic_order": "none"}, "notes_on_the_results": {"notes": ["Without the coupling, the conduction edge at Γ has three levels within 177 meV. With it, the second pair of levels there lies 180 meV higher than the first, and the third 192 meV higher. The closest fit to one threefold level has a split-off energy of 22 meV. That doesn't count as a value, since the fit misses one of the levels by 5.4 meV.", "Without the coupling, the valence edge isn't a threefold level that lies clear of the other bands, so it gets no split-off energy."]}, "run_times": {"this_property": ["r²SCAN+SOC single point with band energies (15 atoms, 25 k-points, with a search for the band edges over many further k-points): 9 s on 16 vCPUs (Intel Xeon)."]}}